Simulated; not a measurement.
{"title": "F₂ breaking the Ge–Ge back bond of (*Ge)₂(*SiF)GeF, on Si₀.₅Ge₀.₅(100)-(2×1), with one F on each dimer atom", "sort": "cleavage of a back bond", "process": "chemical etching, by neutral molecules or atoms in a vacuum, with no ions, light or solvent", "equation": "(*Ge)₂(*SiF)GeF + F₂(g) → (*Ge)(*SiF)GeF₂ + *GeF", "notation": "A star marks an atom that is bound to the rest of the solid, a dot a dangling bond, and (g) one molecule or atom in the gas.", "surface": "Si₀.₅Ge₀.₅(100)-(2×1), with one F on each dimer atom. It was made from the H-ended face, with F in place of each H.", "molecules": ["F₂, fluorine"], "series": [{"series": "A molecule breaks one of a surface atom's bonds (the proton's relay: none; the surface: Si₀.₅Ge₀.₅(100)-(2×1), with one F on each dimer atom; the site: 1; the bond: to *Ge (a back bond); the atom's end groups: F; the atom's bonds to the solid: 3)", "what_changes": "the etchant", "here": "F₂"}, {"series": "A molecule breaks one of a surface atom's bonds (the etchant: F₂; the proton's relay: none; the surface: Si₀.₅Ge₀.₅(100)-(2×1), with one F on each dimer atom; the site: 1; the atom's end groups: F; the atom's bonds to the solid: 3; the kind of bond: one to the solid)", "what_changes": "the bond", "here": "to *Ge (a back bond)"}, {"series": "A molecule breaks one of a surface atom's bonds (the etchant: F₂; the proton's relay: none; the atom's end groups: F; the atom's bonds to the solid: 3; the kind of bond: one to the solid)", "what_changes": "the surface and its site, and where an atom has unlike bonds the one that breaks", "here": "Si₀.₅Ge₀.₅(100)-(2×1), with one F on each dimer atom; site 1; (*Ge)₂(*SiF)GeF; bond to *Ge (a back bond)"}, {"series": "A molecule breaks one of a surface atom's bonds (the etchant: F₂; the proton's relay: none; the surface: Si₀.₅Ge₀.₅(100)-(2×1), with one F on each dimer atom; the site: 1; the atom's end groups at first: F; the kind of bond: one to the solid; the earlier steps' gas: F₂)", "what_changes": "the number of earlier steps on that atom, and where an atom has unlike bonds the one that breaks", "here": "0, (*Ge)₂(*SiF)GeF, bond to *Ge (a back bond)"}, {"series": "A molecule breaks one of a surface atom's bonds (the etchant: X₂; the proton's relay: none; the surface: Si₀.₅Ge₀.₅(100)-(2×1), with one X on each dimer atom; the site: atom 52, (*Ge)₂(*SiX)GeX; the bond: to *Ge (a back bond); the atom's end groups: X; the atom's bonds to the solid: 3)", "what_changes": "the halogen X", "here": "F"}], "method": {"slab": "The slab was cut from the bulk crystal, with 7 atomic layers and an H-capped back. The lowest 2 layers and their H are held. For this record DFT relaxed all but the 32 held atoms of the slab's 80 (Ge₂₈Si₂₈H₁₆F₈), in a periodic cell of 11.07 by 11.07 Å at 90° (1.22 nm²) that is 27.5 Å high.", "dft": "Plane-wave PAW DFT, with a cutoff of 570 eV (around which the plane waves fade out), a 2×2 mesh of k-points shifted from Γ by 0.5 and 0.5 of a step, Gaussian smearing of 0.01 eV and a dipole correction. Each gas is one molecule in a box, at the same cutoff. Structures were converged on r²SCAN+rVV10's own forces, to 0.03 eV/Å unless a doubt says otherwise, by our optimiser, in which a learned potential only chooses the next point. Each energy is then a single point with a search for lower electronic states, magnetic ones included. The values in HSE06-D3(BJ), rev-vdW-DF2, RPBE and ωB97M-V are such single points on r²SCAN+rVV10's structures, and not those methods' own minima or saddles. RPBE has no dispersion term, so can put a state that dispersion binds, as it does a large adsorbed molecule, far too high.", "search": "Paths were searched with the potential PET-MAD (PET-MAD-S 1.6, learned from r²SCAN without spin), with D3(BJ) added. From 2 choices of reacting atoms it relaxed 112 poses with the bonds half made, tried to climb from 21 of them to saddles, and drove the bonds from 26 other starts, and found 1 path. One of the lowest paths was then tried in DFT. A path, or another reaction altogether, may exist. Beside those counts, a second search from 40 new starts, with another learned potential, offered DFT no further path. Paths that begin after some other reaction were refused. That was so for 16 of the first search's tries, so another reaction may come first. Products with no other broken bond were also sought from every side of the bond. In a further try DFT led the etchant to the bond along 1 open line, which PET-MAD had helped to choose. On a line, one of the etchant's atoms was held near points 0.2 Å apart while the rest relaxed roughly, and was then let go. Saddles were sought freely from the humps of any line that ended as asked. Of 1 start, none gave the step's new bonds with no other change, and 1 took the etchant to another atom or bond. The adsorbed complex was relaxed from a minimum that this try or an earlier search had met.", "zero_point_terms": "They are harmonic, from the vibrations of 12 atoms at and around the reacting bonds, with all the others held.", "warnings": "The optimiser's points go through the program's interface for dynamics, which can warn of a trajectory's energy whenever the search jumps to an unrelated structure. A real change of electronic state at a given structure shows against its single point, and is then listed as a doubt."}, "known_errors": ["Where 17 saddles from the same search were set against experiments, mostly for small molecules on silicon and metals, r²SCAN+rVV10's energy from the gas was off by 0.38 eV on average (70% of their mean size), and too low in 16. Against seven measured activation energies of eliminations from silanes, halodisilanes and germanes in the gas, r²SCAN+rVV10 with zero-point terms was off by 0.18 eV on average (8%), and missed our mark on the changes between like reactions (0.28 eV off, or about 100% of their mean size). On those molecules ωB97M-V (7%) and CCSD(T) (5%) met our marks. The highest step of one atom's removal didn't predict the measured activation energies of eight whole etches of Si and SiO₂, and missed our mark. Three of those, all by halogens or their atoms, had a stage for which no path to a stable product was found, and the other five were off by 0.8 eV on average (about 80%).", "In a random 44 steps with a whole barrier, a harder search from another seed moved that by a mean 0.04 eV (3%), and lowered no highest saddle by over 0.05 eV, but in two it found only a barrier 0.3 or 0.5 eV (5 or 48%) higher. Of eight with a partial or stray path, it lowered one by 1.05 eV (75% of those barriers' mean). Of 11 with no barrier, it gave a saddle in one. ", "Energies are electronic ones, extrapolated to no smearing, with no zero-point, thermal or entropy terms and no spin–orbit coupling. They hold for this slab and coverage, and the slab's size wasn't varied for this case."], "doubts": ["In this step both of the molecule's halves form new bonds. A step in which one atom is taken and the rest escapes as a radical wasn't searched, and may be easier.", "The alloy is one random arrangement, with each layer half Ge and every dimer Si–Ge, whereas Ge gathers at a real face."], "reacting_bonds": {"mechanism_searched": "The reacting Ge atom gains F, and the Ge atom from which it parts gains F.", "where_the_product's_search_began": "directly", "bonds_to_form": ["Ge52–F81", "Ge45–F82"], "bonds_to_break": ["F81–F82", "Ge52–Ge45"]}, "outcome": "No path for this step was found, so the barrier is unknown. The search ended thus: “The etchant had already reacted where the path began.” The product is the lowest that a separate search with the potential found, relaxed by DFT.", "values": [{"quantity": "barrier", "definition": "No path was found.", "eV": null}, {"quantity": "adsorption energy", "definition": "The energy of the adsorbed complex less that of the reactants apart. It's negative where the gas binds, before it reacts. Only places near the reacting sites were searched.", "eV": {"r²SCAN+rVV10": -0.28, "HSE06-D3(BJ)": -0.04, "rev-vdW-DF2": -0.19, "RPBE": 0.18}, "agreement": "The slab's 3 methods with dispersion agree on the sign, and span 0.24 eV, or 86% of r²SCAN+rVV10's value. RPBE, without dispersion, has the opposite sign to r²SCAN+rVV10.", "zero_point_term_to_add_eV": {"r²SCAN+rVV10": 0.03}}, {"quantity": "reaction energy", "definition": "The energy of the surface after the step less that of the reactants apart. It's negative where the step releases energy.", "eV": {"r²SCAN+rVV10": -5.85, "HSE06-D3(BJ)": -5.51, "rev-vdW-DF2": -5.52, "RPBE": -4.94, "ωB97M-V": -5.83}, "agreement": "The slab's 4 methods with dispersion agree on the sign, and span 0.34 eV, or 6% of r²SCAN+rVV10's value. RPBE, without dispersion, has the same sign as r²SCAN+rVV10.", "zero_point_term_to_add_eV": {"r²SCAN+rVV10": 0.05}}], "states": {"about": "All of these are r²SCAN+rVV10's, unless a key names another method. An atom's number is its place in the cell, and a bonded neighbour is any atom within about 1.3 times the sum of the covalent radii, which at a saddle can be a mere contact. Energies count from the surface before the step, with any arriving gas far away. Bader's charges are left out where their basins were doubtful, and on a slab with covalent bonds between like atoms, where their signs can mislead. Löwdin's are on another scale, and are too positive by the electrons that their orbitals miss, as their mean shows. A slab's gap and edges are those of the whole thin slab at its k-points, surface states and underside included, so they aren't the material's own. Those points omit Γ, so they can overstate even the slab's gap, and serve only to compare states. Where a molecule has no bound empty level, its LUMO is a state of its box. The dipole is the whole cell's, and is positive where its positive end is on top.", "in_order": [{"state": "the surface before the step", "is": "a minimum", "lengths_Å": {"Ge52–Ge45": 2.45}, "bonded_neighbours_Å": {"Ge45": "Si53 2.39, Si37 2.41, Si40 2.43, Ge52 2.45", "Ge52": "F76 1.74, Ge44 2.44, Ge45 2.45, Si49 2.47"}, "loewdin_charges_e": {"Ge45": -0.13, "Ge52": 0.58, "mean of all atoms": 0.04}, "gap_eV": {"r²SCAN+rVV10": 1.4, "HSE06-D3(BJ)": 1.82}, "band_edges_from_the_vacuum_eV": {"r²SCAN+rVV10": {"highest_filled": -7.02, "lowest_empty": -5.61}, "HSE06-D3(BJ)": {"highest_filled": -7.36, "lowest_empty": -5.54}}, "dipole_e_Å": -1.38}, {"state": "the arriving gas", "is": "a molecule of F₂", "lengths_Å": {"F81–F82": 1.4}, "bonded_neighbours_Å": {"F81": "F82 1.40", "F82": "F81 1.40"}, "loewdin_charges_e": {"F81": 0.02, "F82": 0.02, "mean of all atoms": 0.02}, "homo_lumo_gap_eV": {"r²SCAN+rVV10": 4.73, "HSE06-D3(BJ)": 7.19}}, {"state": "the adsorbed complex", "is": "a minimum off the path, the lowest that was found with the gas whole, which may lie at another site", "energy_eV": -0.28, "lengths_Å": {"F81–F82": 1.42, "F81–F74": 2.35, "F82–F76": 2.36}, "bonded_neighbours_Å": {"F74": "Ge50 1.75", "F76": "Ge52 1.75", "F81": "F82 1.42", "F82": "F81 1.42"}, "loewdin_charges_e": {"F74": -0.45, "F76": -0.45, "F81": 0.0, "F82": 0.0, "mean of all atoms": 0.04}, "gap_eV": {"r²SCAN+rVV10": 1.06, "HSE06-D3(BJ)": 1.83}, "dipole_e_Å": -1.38}, {"state": "the surface after the step", "is": "a minimum", "energy_eV": -5.85, "lengths_Å": {"Ge52–F81": 1.72, "Ge45–F82": 1.8, "F81–F82": 2.59, "Ge52–Ge45": 3.79}, "bonded_neighbours_Å": {"Ge45": "F82 1.80, Si53 2.39, Si40 2.39, Si37 2.41", "Ge52": "F81 1.72, F76 1.78, Si49 2.45, Ge44 2.48", "F81": "Ge52 1.72", "F82": "Ge45 1.80"}, "loewdin_charges_e": {"Ge45": 0.41, "Ge52": 1.05, "F81": -0.44, "F82": -0.47, "mean of all atoms": 0.04}, "gap_eV": {"r²SCAN+rVV10": 1.54, "HSE06-D3(BJ)": 1.97}, "band_edges_from_the_vacuum_eV": {"r²SCAN+rVV10": {"highest_filled": -7.27, "lowest_empty": -5.73}, "HSE06-D3(BJ)": {"highest_filled": -7.63, "lowest_empty": -5.66}}, "dipole_e_Å": -1.52}]}, "structures": {"about": "Positions in Å of the reacting groups and the atoms that hold them, with the vacuum along +z. The minima and saddles are r²SCAN+rVV10's. The slab is periodic in its plane, so two bonded atoms may be printed a cell apart.", "the surface before the step": "Si37 8.28 5.54 12.38; Si40 11.10 2.77 12.55; Ge44 6.84 1.40 13.95; Ge45 9.67 4.22 13.86; Si49 6.04 5.11 15.12; Ge52 7.77 3.33 15.11; Si53 10.54 6.03 15.15; F76 8.23 2.96 16.75", "the surface after the step": "Si37 8.25 5.51 12.39; Si40 11.20 2.76 12.44; Ge44 6.76 1.40 14.07; Ge45 9.89 4.31 13.70; Si49 5.87 5.25 15.20; Ge52 6.97 3.15 15.82; Si53 10.58 6.07 15.18; F76 5.53 2.63 16.74; F81 8.10 3.17 17.11; F82 9.08 3.08 14.72"}, "run_times": ["r²SCAN+rVV10 relaxation, with the learned potential PET-MAD choosing the steps, 10 runs (80 to 82 atoms): 42 to 357 s each on 16 vCPUs (AMD EPYC, Intel Xeon).", "r²SCAN+rVV10 single point, with a search for lower electronic states, 13 runs (80 to 82 atoms): 64 to 593 s each on 16 vCPUs (AMD EPYC, Intel Xeon).", "search for the step's paths with the learned potential PET-MAD and D3(BJ), 2 runs (82 atoms): 601 to 5,182 s each on 16 vCPUs (AMD EPYC, Intel Xeon).", "starts for a second search with the learned potential PET-MAD and D3(BJ), 2 runs (82 atoms): 192 to 285 s each on 8 vCPUs (AMD EPYC).", "searches for saddles and their ends with a learned potential, and not DFT, 2 runs (82 atoms): 79 to 128 s each on one shared H100.", "r²SCAN+rVV10 relaxation of a molecule in the DFT code, with the learned potential PET-MAD choosing the steps (2 atoms): 16 s on 8 vCPUs (AMD EPYC).", "r²SCAN+rVV10 single point of a molecule in the DFT code, with a search for lower electronic states (2 atoms): 18 s on 8 vCPUs (AMD EPYC).", "r²SCAN+rVV10 search for saddles and their ends in the DFT code, with the learned potential PET-MAD choosing the steps, 2 runs (82 atoms): 1,218 to 3,964 s each on 16 vCPUs (AMD EPYC).", "search for the lowest product with the learned potential PET-MAD and D3(BJ) (82 atoms): 184 s on 16 vCPUs (Intel Xeon).", "rev-vdW-DF2 single point of a molecule in the DFT code, with a search for lower electronic states (2 atoms): 8 s on 8 vCPUs (AMD EPYC).", "RPBE single point of a molecule in the DFT code, with a search for lower electronic states (2 atoms): 5 s on 8 vCPUs (AMD EPYC).", "HSE06-D3(BJ) single point of a molecule in the DFT code, with a search for lower electronic states (2 atoms): 14 s on 8 vCPUs (AMD EPYC).", "ωB97M-V single point of a molecule in the DFT code, with a search for lower electronic states (2 atoms): 33 s on 8 vCPUs (AMD EPYC).", "rev-vdW-DF2 single point, with a search for lower electronic states, 4 runs (80 to 82 atoms): 71 to 160 s each on 16 vCPUs (AMD EPYC, Intel Xeon).", "RPBE single point, with a search for lower electronic states, 4 runs (80 to 82 atoms): 47 to 97 s each on 16 vCPUs (AMD EPYC).", "HSE06-D3(BJ) single point, with a search for lower electronic states, 3 runs (80 to 82 atoms): 18 to 19 s each on one H200.", "ωB97M-V single point, with a search for lower electronic states, 2 runs (80 to 82 atoms): 55 to 58 s each on one H200.", "r²SCAN+rVV10 force constants by finite differences in the DFT code, 8 runs (80 to 82 atoms): 981 to 1,903 s each on 16 vCPUs (AMD EPYC 9755, Intel Xeon 6975P-C).", "r²SCAN+rVV10 force constants by finite differences in the DFT code (2 atoms): 20 s on 8 vCPUs (AMD EPYC).", "rev-vdW-DF2 single points on 3 structures in the DFT code, with a search for lower electronic states (82 atoms): 300 s on 16 vCPUs (AMD EPYC).", "RPBE single points on 3 structures in the DFT code, with a search for lower electronic states (82 atoms): 228 s on 16 vCPUs (AMD EPYC).", "HSE06-D3(BJ) single points on 3 structures in the DFT code, with a search for lower electronic states (82 atoms): 1,768 s on 16 vCPUs (AMD EPYC).", "search for open lines to the bond with the learned potential PET-MAD and D3(BJ) (82 atoms): 640 s on 16 vCPUs (AMD EPYC).", "r²SCAN+rVV10 search for a direct attack in the DFT code, with the learned potential PET-MAD choosing the steps (82 atoms): 1,557 s on 16 vCPUs (Intel Xeon).", "search for an intact product with the learned potential PET-MAD and D3(BJ) (82 atoms): 363 s on 16 vCPUs (AMD EPYC).", "HSE06-D3(BJ) single point, with a search for lower electronic states (82 atoms): 21 s on one H100."]}